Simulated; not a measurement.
{"formula": "C8H4N2O2", "space_group": "P2_1/c", "property": "lattice thermal conductivity", "of": {"temperature_K": 300}, "method": {"name": "the phonons' Boltzmann equation with three-phonon, four-phonon and isotope scattering, and wave-like tunnelling between branches, on forces from r²SCAN+rVV10", "program": "The DFT code, phono3py 4.13 and FourPhonon 1.3, with our own scripts for the force constants", "known_error": "Our test against measurement left out runs that failed such a check."}, "notes": ["An element's sites are numbered in the order in which the structure lists them.", "Wavevectors q are in the reciprocal axes of the conventional cell.", "The remaining notes are on the crystal's structure and ground state.", "In a crystal of molecules, the gap in r²SCAN+rVV10 was typically 35 to 45% narrower than by G₀W₀ in our tests."], "caution": "Some of these results are doubtful; see the notes after them.", "values": {"conductivity_W_per_m_K": null}, "structure": {"cell": {"a": 7.313, "b": 3.603, "c": 11.964, "beta": 98.4}, "sites": [["C", "4e", 0.0476, 0.1369, 0.392], ["C", "4e", 0.1252, 0.0104, 0.5973], ["C", "4e", 0.1661, 0.1397, 0.4927], ["C", "4e", 0.4001, 0.2171, 0.6231], ["H", "4e", 0.0867, 0.2387, 0.3138], ["H", "4e", 0.4615, 0.6928, 0.3438], ["O", "4e", 0.3435, 0.227, 0.0108], ["N", "4e", 0.2803, 0.0654, 0.678]], "relaxed_in": "r²SCAN+rVV10", "starting_structure": "a measured one from the Crystallography Open Database"}, "ground_state": {"method": "r²SCAN+rVV10", "program": "dft", "energy_above_hull_meV_per_atom": 303, "magnetic_order": "none"}, "notes_on_the_results": {"notes": ["The conductivity isn't settled, since much of the heat would pass by tunnelling between modes, which this method overestimates in a crystal of weakly bound layers, chains or molecules.", "The solution itself came to 1.12 W/(m K), as a mean over directions. That and the figures below may be far off, and count as no values. The force constants were fitted to the forces in 70 randomly displaced supercells, with Born charges found by perturbation theory with r²SCAN.", "By direction, the solution came to 1.43 W/(m K) along a, 0.98 along b and 0.92 along c. The lowest isn't settled, since much of it is tunnelling between modes, which this method overestimates across weakly bound layers or chains.", "The heat capacity is 1.60 MJ/(m³ K). In displacements as large as classical thermal motion's, the cubic forces are 10% of the harmonic ones. The strongest bonds set that figure, which says little of a loosely held atom. Over all the modes, most of which carry little heat, the phonons' widths are on average 6.1% of their frequencies, and would be 1.3% without four-phonon scattering. Four-phonon collisions make 26% of the scattering of those that carry the heat.", "Half of the heat is carried by phonons below 49 cm⁻¹, and nine tenths below 106, in a spectrum that reaches 3220 and whose widest gap runs from 1659 to 3199. Half is carried by free paths of over 5.3 nm, in modes that hold 2.3% of the heat capacity. Half is carried by phonons that are faster than 1.8 km/s, and half by those that live longer than 3.3 ps. These medians follow whichever modes still carry the heat, so more scattering can raise them.", "By frequency, in steps of 50 cm⁻¹ from zero, the shares of the heat are 52, 35, 5, 2, 0, 0 and 1%, with 5% above 350. By branch, counted from the lowest at each wavevector, the first 6 carry 16, 23, 16, 11, 5 and 4%, and the other 90 together 25%.", "These are the 8 modes with the largest shares of the heat on this mesh of 165 wavevectors, each with its number of equivalent wavevectors, its frequency, speed and lifetime, and their joint share: branch 3 at q = (0, 1/11, 0), ×2, 30 cm⁻¹, 3.4 km/s, 8.1 ps, 3.8%; branch 3 at q = (1/5, 1/11, 0), ×4, 50 cm⁻¹, 3.1 km/s, 4.4 ps, 3.2%; branch 4 at q = (0, 0, 1/3), ×2, 41 cm⁻¹, 3.7 km/s, 4.2 ps, 2.8%; branch 3 at q = (0, 1/11, 1/3), ×4, 42 cm⁻¹, 3.0 km/s, 4.0 ps, 2.8%; branch 1 at q = (0, 1/11, 1/3), ×4, 27 cm⁻¹, 2.1 km/s, 6.4 ps, 2.3%; branch 2 at q = (1/5, 1/11, 0), ×4, 32 cm⁻¹, 2.5 km/s, 5.0 ps, 2.2%; branch 2 at q = (1/5, 0, 0), ×2, 25 cm⁻¹, 2.7 km/s, 6.8 ps, 2.2%; branch 2 at q = (0, 1/11, 0), ×2, 20 cm⁻¹, 2.4 km/s, 9.4 ps, 2.1%. The modes nearest Γ also stand for the longer waves that the mesh misses, so their shares, and those of the lowest frequencies, depend on the mesh. The four-phonon rates are sampled at random, so the lifetime and share of a mode that is scattered mostly that way can be far off.", "It would be 45% higher without four-phonon scattering, 1% higher with one isotope of each element, and 1% lower by relaxation times, which treat every collision as resisting the flow. Tunnelling between modes gives 39% of it, or 0.43 W/(m K), which is left out of the shares of the heat above. Our own correction for the longest sound waves, which phono3py's mesh samples poorly, gives 9% of the conductivity. In grains of 100 nm, whose walls scatter every phonon, it is 1.06 W/(m K), or 95% as much. That includes 0.43 W/(m K) of tunnelling, which was calculated again with the walls' scattering added to the modes' widths. Of the heat in those grains, tunnelling aside, half is carried below 51 cm⁻¹ and nine tenths below 109, and the lowest three branches carry 54%. Tunnelling isn't calculated again for the mean values without four-phonon scattering and with one isotope of each element, but is held at 0.43 W/(m K).", "By the fitted force constants, the lowest optical mode at Γ is 45 cm⁻¹, moving the atoms mostly along b, with 62% of its kinetic energy on C (17% on C3 and 16% on C1), 21% on O and 15% on N; and the lowest mode of the waves that double the cell, at q = (0, 0, 1/2), is 21 cm⁻¹, moving the atoms mostly along b, with 59% of its kinetic energy on C (15% on C4 and 15% on C1), 21% on N and 18% on O. Under 40 cm⁻¹ the fit can be off by tens of cm⁻¹, and can hide a weak instability. A mode can be low because its atoms are heavy, so these shares needn't show which atom is held most loosely.", "At 300 K its phonons are strongly damped. Heat then also shifts their frequencies, which is left out, and can change the value by a third or more. The widths and the four-phonon share may be too high, and the conductivity too low, since the crystal has stiff bonds, with phonons up to 3220 cm⁻¹, and where such bonds swing, as in a molecular ion, this method can overstate four-phonon scattering. Hydrogen's zero-point motion is large, and its effect on the force constants is left out. In our test, r²SCAN gave LiH 1.5 times its measured conductivity, and NaH 3 times a pressed pellet's.", "In its harmonic spectrum, by frozen waves, a mode at Γ or on the zone's boundary is too soft, beside the calculation's noise, to be sure of its frequency or that it's real."]}, "run_times": {"this_property": ["Drawing of randomly displaced supercells: 4 s on 4 vCPUs (AMD EPYC).", "r²SCAN+rVV10 single point, 74 runs: from 5 s (160 atoms, 2 k-points) to 33 s (160 atoms, 6 k-points) on 16 vCPUs, summing to 16 min.", "r²SCAN DFPT permittivity and Born charges with their ground state (32 atoms, 36 k-points, further k-points of its own for the field's response): 30 s on 16 vCPUs (Intel Xeon).", "phono3py and FourPhonon, phonon Boltzmann transport with three-phonon scattering and randomly sampled four-phonon processes, after a fit of force constants to given forces (32 atoms, 165 three-phonon q-points): 9.5 min on 16 vCPUs (AMD EPYC).", "Together these used 7.0 vCPU-hours."]}}